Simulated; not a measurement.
{"series": "Capture at the (-1/-2) level of Cd on a cation's site, in several hosts", "what_changes": "the host", "about": "These values are gathered from the members' own records, and the series may have further members that aren't given here. A pair of members is compared in the methods that have both. The methods disagree on it if two put it in opposite orders, each by more than any stated margin, and it's otherwise too close to tell if one is within that margin. Signs are counted likewise. A percentage is null where the mean size is within the margin. Agreement between methods doesn't show that they're right.", "quantities": [{"quantity": "the level above the valence band, in eV", "methods_and_checks": ["DFT, in supercells of 120 to 224 sites, with the screened hybrid HSE06, r²SCAN with 1/ε∞ of exact exchange (DD-r²SCAN), the middle-range hybrid HISS and plain r²SCAN. Each has its own band edges and its own curves, along the line between the two charges' minima. A small v is a vacancy. HSE06's levels passed their lab check, missing 55 measured ones, mostly in Si, Ge and GaN, by 0.13 eV on average (10% of the gap), while HISS's and r²SCAN's failed it. HSE06's differences within a host missed by 0.14 eV, nearly their own mean size, its only three in oxides were about 0.4 eV too shallow, and no gate oxide or silicon nitride was checked."], "members": [{"member": "Cd_Sn in rutile SnO₂", "DD-r²SCAN": 1.72, "HISS": 1.86, "r²SCAN": 0.83}, {"member": "Cd_Ti in tetragonal SrTiO₃", "note": "-1 is never the stable charge. Its own record has further notes. It's outside the gap in r²SCAN.", "DD-r²SCAN": 0.66, "HISS": 0.8}, {"member": "Cd_Ge in rutile GeO₂", "DD-r²SCAN": 1.88, "HISS": 1.74, "r²SCAN": 0.91}, {"member": "Cd_Zr in monoclinic ZrO₂", "note": "-1 is never the stable charge. Its own record has further notes.", "DD-r²SCAN": 1.46, "HISS": 1.59, "r²SCAN": 0.44}, {"member": "Cd_Hf in monoclinic HfO₂", "note": "-1 is never the stable charge. Its own record has further notes.", "DD-r²SCAN": 1.56, "HISS": 1.61}, {"member": "Cd_Si in β-Si₃N₄", "DD-r²SCAN": 2.04, "HISS": 1.93, "r²SCAN": 0.95}, {"member": "Cd_Si in α-quartz SiO₂", "note": "Its own record has further notes.", "DD-r²SCAN": 5.03, "HISS": 3.85}]}, {"quantity": "the mean of the two charges' relaxation energies, in eV", "methods_and_checks": ["DFT, in supercells of 120 to 224 sites, with the screened hybrid HSE06, r²SCAN with 1/ε∞ of exact exchange (DD-r²SCAN), the middle-range hybrid HISS and plain r²SCAN. Each has its own band edges and its own curves, along the line between the two charges' minima. A small v is a vacancy. These missed their lab check: 20 in HSE06, mostly in GaN, were too large by 0.17 eV on average (53% of their mean), as an offset and not a factor, though changes within a host were good to 28%."], "members": [{"member": "Cd_Sn in rutile SnO₂", "DD-r²SCAN": 0.67, "HISS": 1.17}, {"member": "Cd_Ti in tetragonal SrTiO₃", "note": "-1 is never the stable charge. Its own record has further notes. HSE06's, DD-r²SCAN's and HISS's rest on an extended curve.", "HISS": 1.57}, {"member": "Cd_Ge in rutile GeO₂", "DD-r²SCAN": 0.79, "HISS": 0.84, "r²SCAN": 0.67}, {"member": "Cd_Zr in monoclinic ZrO₂", "note": "-1 is never the stable charge. Its own record has further notes. r²SCAN's rests on an extended curve.", "DD-r²SCAN": 1.2, "HISS": 1.35, "r²SCAN": 0.79}, {"member": "Cd_Hf in monoclinic HfO₂", "note": "-1 is never the stable charge. Its own record has further notes. r²SCAN's rests on an extended curve.", "DD-r²SCAN": 1.21, "HISS": 1.32, "r²SCAN": 0.75}, {"member": "Cd_Si in β-Si₃N₄", "note": "r²SCAN's rests on an extended curve.", "DD-r²SCAN": 0.89, "HISS": 0.94, "r²SCAN": 0.6}, {"member": "Cd_Si in α-quartz SiO₂", "note": "Its own record has further notes.", "HISS": 1.55}]}, {"quantity": "the classical barrier to capturing an electron, in eV, where the level is in the gap and the curves give one under 2.5", "methods_and_checks": ["DFT, in supercells of 120 to 224 sites, with the screened hybrid HSE06, r²SCAN with 1/ε∞ of exact exchange (DD-r²SCAN), the middle-range hybrid HISS and plain r²SCAN. Each has its own band edges and its own curves, along the line between the two charges' minima. A small v is a vacancy. These missed their lab check: half of 16 in HSE06 were 0.12 to 2.3 eV where the measured activation energy is under 0.09, so a high one doesn't show that the real capture is slow."], "members": [{"member": "Cd_Sn in rutile SnO₂", "r²SCAN": 0.05}, {"member": "Cd_Ti in tetragonal SrTiO₃", "note": "-1 is never the stable charge. Its own record has further notes."}, {"member": "Cd_Ge in rutile GeO₂"}, {"member": "Cd_Zr in monoclinic ZrO₂", "note": "-1 is never the stable charge. Its own record has further notes."}, {"member": "Cd_Hf in monoclinic HfO₂", "note": "-1 is never the stable charge. Its own record has further notes."}, {"member": "Cd_Si in β-Si₃N₄", "note": "HSE06's is over 2.5."}, {"member": "Cd_Si in α-quartz SiO₂", "note": "Its own record has further notes. HSE06's is over 2.5."}]}, {"quantity": "the classical barrier to capturing a hole, in eV, where the level is in the gap and the curves give one under 2.5", "methods_and_checks": ["DFT, in supercells of 120 to 224 sites, with the screened hybrid HSE06, r²SCAN with 1/ε∞ of exact exchange (DD-r²SCAN), the middle-range hybrid HISS and plain r²SCAN. Each has its own band edges and its own curves, along the line between the two charges' minima. A small v is a vacancy. These missed their lab check: half of 16 in HSE06 were 0.12 to 2.3 eV where the measured activation energy is under 0.09, so a high one doesn't show that the real capture is slow."], "members": [{"member": "Cd_Sn in rutile SnO₂", "note": "HSE06's, DD-r²SCAN's, HISS's and r²SCAN's rest on an extended curve.", "HISS": 0.06, "r²SCAN": 0.07}, {"member": "Cd_Ti in tetragonal SrTiO₃", "note": "-1 is never the stable charge. Its own record has further notes. HSE06's, DD-r²SCAN's and HISS's rest on an extended curve.", "DD-r²SCAN": 0.05, "HISS": 0.08}, {"member": "Cd_Ge in rutile GeO₂", "note": "DD-r²SCAN's, HISS's and r²SCAN's rest on an extended curve.", "r²SCAN": 0.03}, {"member": "Cd_Zr in monoclinic ZrO₂", "note": "-1 is never the stable charge. Its own record has further notes. HSE06's, DD-r²SCAN's, HISS's and r²SCAN's rest on an extended curve.", "DD-r²SCAN": 0.03, "HISS": 0.03, "r²SCAN": 0.02}, {"member": "Cd_Hf in monoclinic HfO₂", "note": "-1 is never the stable charge. Its own record has further notes. HSE06's, DD-r²SCAN's, HISS's and r²SCAN's rest on an extended curve.", "HISS": 0.05, "r²SCAN": 0.01}, {"member": "Cd_Si in β-Si₃N₄", "note": "HSE06's, DD-r²SCAN's, HISS's and r²SCAN's rest on an extended curve."}, {"member": "Cd_Si in α-quartz SiO₂", "note": "Its own record has further notes. HSE06's is not found, as the level stops moving. HISS's rests on an extended curve. In HSE06 the carrier moves to other atoms on the way to the valence band, and the curves follow it."}]}]}